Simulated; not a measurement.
{"formula": "Fe2Si3", "space_group": "Pbcn", "property": "spin–orbit splittings at the band edges", "method": {"name": "r²SCAN with spin–orbit coupling", "program": "dft", "known_error": "In our tests on 11 semiconductors with no atom heavier than tellurium, r²SCAN's split-off energies were typically 5% under the measured ones (in Carrier and Wei, arXiv:cond-mat/0403409), while its gaps are usually too narrow, and its spin splittings have had only one test against measurement (Sakano et al., arXiv:1205.3005)."}, "notes": ["The bands, and so the gap, were made self-consistent with spin–orbit coupling, with no atom moved.", "The crystal has an inversion, which with time reversal keeps every level twofold, so no band's spins are split.", "The remaining notes are on the crystal's structure and ground state.", "r²SCAN puts the magnetic metals Cr, Fe and Co too low in energy beside many of their compounds, so one that has been made can seem unstable, most of all where that element is among its competing phases.", "In an intermetallic compound, boride, carbide or silicide of a transition metal, the gap in r²SCAN can be too wide as well as too narrow."], "structure": {"cell": {"a": 10.486, "b": 8.486, "c": 5.245}, "sites": [["Fe", "4c", 0, 0.0388, 0.25], ["Fe", "4c", 0, 0.5765, 0.25], ["Fe", "8d", 0.2458, 0.1883, 0.2332], ["Si", "8d", 0.0748, 0.2083, 0.9448], ["Si", "8d", 0.1295, 0.3929, 0.397], ["Si", "8d", 0.1783, 0.0631, 0.5803]], "relaxed_in": "r²SCAN", "starting_structure": "a guess, made by putting other elements into another crystal's structure, and relaxing or resizing it with learned potentials"}, "values": {"r²SCAN_gap_without_the_coupling_eV": 0.63, "r²SCAN_gap_with_the_coupling_eV": 0.63, "valence_top_at": "Γ", "conduction_bottom_at": "Γ", "valence_spin_splitting_meV": 0, "valence_spin_splitting_coefficient_α_eV_Å": 0, "conduction_spin_splitting_meV": 0, "conduction_spin_splitting_coefficient_α_eV_Å": 0}, "ground_state": {"method": "r²SCAN", "program": "dft", "energy_above_hull_meV_per_atom": 80, "magnetic_order": "none"}, "notes_on_the_results": {"notes": ["Without the coupling, neither edge is a threefold level that lies clear of the other bands, so no split-off energy is given."]}, "run_times": {"this_property": ["r²SCAN+SOC single point with band energies (40 atoms, 36 k-points, with a search for the band edges over many further k-points): 51 s on 16 vCPUs (AMD EPYC)."]}}